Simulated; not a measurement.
{"material": "amorphous Al₀.₅Si₀.₅O₀.₃₉N₀.₉₁ on GaN", "family": "amorphous insulators on GaN and silicon carbide", "design": {"channel": "GaN", "host": "Si", "guest": "Al", "share": 0.5, "nitrogen": 0.7}, "what": "one periodic stack of amorphous Al₀.₅Si₀.₅O₀.₃₉N₀.₉₁ and GaN(0001), with two interfaces", "formula": "Al31Ga120H18N181O26Si31", "method": "Quenched from the melt with the learned potential PET-MAD, and partly relaxed in r²SCAN with the channel's inner planes held. The barriers use this stack's line-up, HSE06 edges for the channel, and dielectric-dependent PBE0 edges for the vibrating glass. The channel is two mirrored halves, whose backs are capped with hydrogen and face each other across a gap.", "check_against_measurements": {"summary": "Barriers for holes were compared with 18 photoemission values from three groups, mostly of simple oxides on GaN. A change of insulator within one group's values was 0.63 eV off, against 1.03 eV for predicting no change, but among the metal oxides alone it was hardly better than predicting no change. Barriers for electrons failed the same check (1.6 eV off, no better than no change), and oxynitrides, the interface's own dipole and the other properties are unchecked.", "properties": {"barrier for holes": {"bar": "missed, with an error in a change of 0.63 eV, where 0.5 was allowed and predicting no change gives 1.03", "least_change_taken_as_resolved": "0.65 eV"}}, "failed": {"barrier for electrons": "an error in a change of 1.63 eV, against a bar of 0.50 and 1.60 for predicting no change"}}, "known_limit": "Against 12 measured cases on GaN and SiC, ten of this method's conduction edges were within about 0.8 eV, as often high as low. MgO's was about 3 eV too low, and that of an oxide of Al and Ti 1.5 eV too high. So a change in the barrier for electrons between insulators was no better than predicting none.", "caveats": ["By our own rule, a cell is partly crystallised if its cations' strongest Bragg peak is over half a perfect crystal's. Glassy ones have 0.15 to 0.4 of it, and some lie between.", "The hybrid's gaps of these glasses can miss those of real films by about 2 eV either way. Silica's is 9.9 eV against a measured 8.9 (Afanas'ev and Stesmans, 2000), and MgO's barriers on GaN are 2.3 eV for holes and 0.1 for electrons, against a measured 1.2 and 2.8 (Supardan and colleagues, 2019)."], "against_photoemission": "This very pair wasn't compared. In the check's Si₃N₄ on GaN, the barrier for holes is 0.53 eV above one group's measured value. Nitrogen moves the valence edge, and this design may miss by another amount.", "quench_ps": 13.8, "partly_crystallised": false, "strongest_bragg_peak_of_the_cations": 0.184, "barriers_ev": {"electrons": 2.306, "holes": -0.547}, "r2scan_gap_at_one_k_point_ev": 0.598, "largest_force_left_ev_angstrom": 0.033, "structure_from_learned_potential": {"lattice_angstrom": [[9.567, 5.524, 0.0], [-9.567, 5.524, 0.0], [0.0, 0.0, 48.191]], "sites_fractional": [["Ga", 0.0099, 0.509, 0.5821], ["Ga", 0.1744, 0.8407, 0.5815], ["Ga", 0.0095, 0.01, 0.5831], ["Ga", 0.1817, 0.3444, 0.5816], ["Ga", 0.3377, 0.6722, 0.5806], ["Ga", 0.3505, 0.1796, 0.5852], ["Ga", 0.5071, 0.5091, 0.5814], ["Ga", 0.6735, 0.8329, 0.5788], ["Ga", 0.5083, 0.0023, 0.5865], ["Ga", 0.676, 0.3428, 0.5836], ["Ga", 0.8413, 0.6709, 0.5811], ["Ga", 0.847, 0.1761, 0.5802], ["N", 0.1726, 0.6753, 0.5674], ["N", 0.3449, 0.008, 0.5704], ["N", 0.1781, 0.1717, 0.57], ["N", 0.3428, 0.5087, 0.5669], ["N", 0.5086, 0.8398, 0.5695], ["N", 0.5101, 0.3429, 0.5693], ["N", 0.676, 0.6697, 0.5673], ["N", 0.84, 0.0038, 0.5681], ["N", 0.6735, 0.1713, 0.5714], ["N", 0.8406, 0.5043, 0.5684], ["N", 0.0065, 0.8415, 0.5694], ["N", 0.0116, 0.3432, 0.5686], ["Ga", 0.1669, 0.6675, 0.5277], ["Ga", 0.3354, 0.0017, 0.5294], ["Ga", 0.1687, 0.1671, 0.529], ["Ga", 0.3344, 0.5009, 0.5275], ["Ga", 0.5004, 0.8347, 0.5285], ["Ga", 0.5008, 0.3341, 0.5288], ["Ga", 0.6673, 0.666, 0.5273], ["Ga", 0.8348, 0.0004, 0.5277], ["Ga", 0.6664, 0.1668, 0.5294], ["Ga", 0.8339, 0.4999, 0.5282], ["Ga", 0.0009, 0.8345, 0.5284], ["Ga", 0.0022, 0.3355, 0.5281], ["N", 0.0, 0.5, 0.515], ["N", 0.1667, 0.8333, 0.515], ["N", 0.0, 0.0, 0.515], ["N", 0.1667, 0.3333, 0.515], ["N", 0.3333, 0.6667, 0.515], ["N", 0.3333, 0.1667, 0.515], ["N", 0.5, 0.5, 0.515], ["N", 0.6667, 0.8333, 0.515], ["N", 0.5, 0.0, 0.515], ["N", 0.6667, 0.3333, 0.515], ["N", 0.8333, 0.6667, 0.515], ["N", 0.8333, 0.1667, 0.515], ["Ga", 0.0, 0.5, 0.4744], ["Ga", 0.1667, 0.8333, 0.4744], ["Ga", 0.0, 0.0, 0.4744], ["Ga", 0.1667, 0.3333, 0.4744], ["Ga", 0.3333, 0.6667, 0.4744], ["Ga", 0.3333, 0.1667, 0.4744], ["Ga", 0.5, 0.5, 0.4744], ["Ga", 0.6667, 0.8333, 0.4744], ["Ga", 0.5, 0.0, 0.4744], ["Ga", 0.6667, 0.3333, 0.4744], ["Ga", 0.8333, 0.6667, 0.4744], ["Ga", 0.8333, 0.1667, 0.4744], ["N", 0.1667, 0.6667, 0.4611], ["N", 0.3333, 1.0, 0.4611], ["N", 0.1667, 0.1667, 0.4611], ["N", 0.3333, 0.5, 0.4611], ["N", 0.5, 0.8333, 0.4611], ["N", 0.5, 0.3333, 0.4611], ["N", 0.6667, 0.6667, 0.4611], ["N", 0.8333, 1.0, 0.4611], ["N", 0.6667, 0.1667, 0.4611], ["N", 0.8333, 0.5, 0.4611], ["N", 0.0, 0.8333, 0.4611], ["N", 1.0, 0.3333, 0.4611], ["Ga", 0.1667, 0.6667, 0.4205], ["Ga", 0.3333, 1.0, 0.4205], ["Ga", 0.1667, 0.1667, 0.4205], ["Ga", 0.3333, 0.5, 0.4205], ["Ga", 0.5, 0.8333, 0.4205], ["Ga", 0.5, 0.3333, 0.4205], ["Ga", 0.6667, 0.6667, 0.4205], ["Ga", 0.8333, 1.0, 0.4205], ["Ga", 0.6667, 0.1667, 0.4205], ["Ga", 0.8333, 0.5, 0.4205], ["Ga", 0.0, 0.8333, 0.4205], ["Ga", 1.0, 0.3333, 0.4205], ["N", 0.0, 0.5, 0.4073], ["N", 0.1667, 0.8333, 0.4073], ["N", 0.0, 0.0, 0.4073], ["N", 0.1667, 0.3333, 0.4073], ["N", 0.3333, 0.6667, 0.4073], ["N", 0.3333, 0.1667, 0.4073], ["N", 0.5, 0.5, 0.4073], ["N", 0.6667, 0.8333, 0.4073], ["N", 0.5, 0.0, 0.4073], ["N", 0.6667, 0.3333, 0.4073], ["N", 0.8333, 0.6667, 0.4073], ["N", 0.8333, 0.1667, 0.4073], ["Ga", 0.0, 0.5, 0.3666], ["Ga", 0.1667, 0.8333, 0.3666], ["Ga", 0.0, 0.0, 0.3666], ["Ga", 0.1667, 0.3333, 0.3666], ["Ga", 0.3333, 0.6667, 0.3666], ["Ga", 0.3333, 0.1667, 0.3666], ["Ga", 0.5, 0.5, 0.3666], ["Ga", 0.6667, 0.8333, 0.3666], ["Ga", 0.5, 0.0, 0.3666], ["Ga", 0.6667, 0.3333, 0.3666], ["Ga", 0.8333, 0.6667, 0.3666], ["Ga", 0.8333, 0.1667, 0.3666], ["N", 0.1667, 0.6667, 0.3534], ["N", 0.3333, 1.0, 0.3534], ["N", 0.1667, 0.1667, 0.3534], ["N", 0.3333, 0.5, 0.3534], ["N", 0.5, 0.8333, 0.3534], ["N", 0.5, 0.3333, 0.3534], ["N", 0.6667, 0.6667, 0.3534], ["N", 0.8333, 1.0, 0.3534], ["N", 0.6667, 0.1667, 0.3534], ["N", 0.8333, 0.5, 0.3534], ["N", 0.0, 0.8333, 0.3534], ["N", 1.0, 0.3333, 0.3534], ["H", 0.3333, 1.0, 0.3322], ["H", 0.1667, 0.1667, 0.3322], ["H", 0.3333, 0.5, 0.3322], ["H", 0.5, 0.8333, 0.3322], ["H", 0.6667, 0.6667, 0.3322], ["H", 0.6667, 0.1667, 0.3322], ["H", 0.8333, 0.5, 0.3322], ["H", 0.0, 0.8333, 0.3322], ["H", 1.0, 0.3333, 0.3322], ["Ga", 0.9969, 0.4985, 0.0005], ["Ga", 0.1604, 0.8382, 0.0006], ["Ga", 0.9941, 0.9942, 0.9994], ["Ga", 0.1703, 0.3313, 0.9994], ["Ga", 0.33, 0.6635, 0.0069], ["Ga", 0.3335, 0.1655, 0.002], ["Ga", 0.4986, 0.4971, 0.9987], ["Ga", 0.6614, 0.8254, 0.0011], ["Ga", 0.4907, 0.9953, 0.9984], ["Ga", 0.6727, 0.3363, 0.001], ["Ga", 0.824, 0.6651, 0.9981], ["Ga", 0.8343, 0.1663, 0.0], ["N", 0.1635, 0.668, 0.0121], ["N", 0.3312, 0.9977, 0.0146], ["N", 0.1625, 0.1596, 0.0135], ["N", 0.3319, 0.4981, 0.014], ["N", 0.496, 0.8335, 0.0127], ["N", 0.5024, 0.3329, 0.0138], ["N", 0.6588, 0.661, 0.0143], ["N", 0.8288, 0.9968, 0.013], ["N", 0.6635, 0.161, 0.0128], ["N", 0.8338, 0.5028, 0.0135], ["N", 0.9906, 0.8292, 0.014], ["N", 0.0026, 0.3338, 0.0131], ["Ga", 0.1645, 0.667, 0.0545], ["Ga", 0.3335, 0.0, 0.0544], ["Ga", 0.1656, 0.1649, 0.054], ["Ga", 0.3336, 0.4979, 0.0547], ["Ga", 0.5015, 0.8356, 0.0545], ["Ga", 0.5008, 0.3338, 0.0541], ["Ga", 0.6661, 0.6654, 0.054], ["Ga", 0.8336, 1.0, 0.0538], ["Ga", 0.6662, 0.1657, 0.0536], ["Ga", 0.8329, 0.501, 0.0539], ["Ga", 0.9979, 0.8329, 0.0539], ["Ga", 0.0006, 0.3332, 0.0537], ["N", 0.0, 0.5, 0.0672], ["N", 0.1667, 0.8333, 0.0672], ["N", 0.0, 0.0, 0.0672], ["N", 0.1667, 0.3333, 0.0672], ["N", 0.3333, 0.6667, 0.0672], ["N", 0.3333, 0.1667, 0.0672], ["N", 0.5, 0.5, 0.0672], ["N", 0.6667, 0.8333, 0.0672], ["N", 0.5, 0.0, 0.0672], ["N", 0.6667, 0.3333, 0.0672], ["N", 0.8333, 0.6667, 0.0672], ["N", 0.8333, 0.1667, 0.0672], ["Ga", 0.0, 0.5, 0.1078], ["Ga", 0.1667, 0.8333, 0.1078], ["Ga", 0.0, 0.0, 0.1078], ["Ga", 0.1667, 0.3333, 0.1078], ["Ga", 0.3333, 0.6667, 0.1078], ["Ga", 0.3333, 0.1667, 0.1078], ["Ga", 0.5, 0.5, 0.1078], ["Ga", 0.6667, 0.8333, 0.1078], ["Ga", 0.5, 0.0, 0.1078], ["Ga", 0.6667, 0.3333, 0.1078], ["Ga", 0.8333, 0.6667, 0.1078], ["Ga", 0.8333, 0.1667, 0.1078], ["N", 0.1667, 0.6667, 0.1211], ["N", 0.3333, 1.0, 0.1211], ["N", 0.1667, 0.1667, 0.1211], ["N", 0.3333, 0.5, 0.1211], ["N", 0.5, 0.8333, 0.1211], ["N", 0.5, 0.3333, 0.1211], ["N", 0.6667, 0.6667, 0.1211], ["N", 0.8333, 1.0, 0.1211], ["N", 0.6667, 0.1667, 0.1211], ["N", 0.8333, 0.5, 0.1211], ["N", 0.0, 0.8333, 0.1211], ["N", 1.0, 0.3333, 0.1211], ["Ga", 0.1667, 0.6667, 0.1617], ["Ga", 0.3333, 1.0, 0.1617], ["Ga", 0.1667, 0.1667, 0.1617], ["Ga", 0.3333, 0.5, 0.1617], ["Ga", 0.5, 0.8333, 0.1617], ["Ga", 0.5, 0.3333, 0.1617], ["Ga", 0.6667, 0.6667, 0.1617], ["Ga", 0.8333, 1.0, 0.1617], ["Ga", 0.6667, 0.1667, 0.1617], ["Ga", 0.8333, 0.5, 0.1617], ["Ga", 0.0, 0.8333, 0.1617], ["Ga", 1.0, 0.3333, 0.1617], ["N", 0.0, 0.5, 0.175], ["N", 0.1667, 0.8333, 0.175], ["N", 0.0, 0.0, 0.175], ["N", 0.1667, 0.3333, 0.175], ["N", 0.3333, 0.6667, 0.175], ["N", 0.3333, 0.1667, 0.175], ["N", 0.5, 0.5, 0.175], ["N", 0.6667, 0.8333, 0.175], ["N", 0.5, 0.0, 0.175], ["N", 0.6667, 0.3333, 0.175], ["N", 0.8333, 0.6667, 0.175], ["N", 0.8333, 0.1667, 0.175], ["Ga", 0.0, 0.5, 0.2156], ["Ga", 0.1667, 0.8333, 0.2156], ["Ga", 0.0, 0.0, 0.2156], ["Ga", 0.1667, 0.3333, 0.2156], ["Ga", 0.3333, 0.6667, 0.2156], ["Ga", 0.3333, 0.1667, 0.2156], ["Ga", 0.5, 0.5, 0.2156], ["Ga", 0.6667, 0.8333, 0.2156], ["Ga", 0.5, 0.0, 0.2156], ["Ga", 0.6667, 0.3333, 0.2156], ["Ga", 0.8333, 0.6667, 0.2156], ["Ga", 0.8333, 0.1667, 0.2156], ["N", 0.1667, 0.6667, 0.2289], ["N", 0.3333, 1.0, 0.2289], ["N", 0.1667, 0.1667, 0.2289], ["N", 0.3333, 0.5, 0.2289], ["N", 0.5, 0.8333, 0.2289], ["N", 0.5, 0.3333, 0.2289], ["N", 0.6667, 0.6667, 0.2289], ["N", 0.8333, 1.0, 0.2289], ["N", 0.6667, 0.1667, 0.2289], ["N", 0.8333, 0.5, 0.2289], ["N", 0.0, 0.8333, 0.2289], ["N", 1.0, 0.3333, 0.2289], ["H", 0.3333, 1.0, 0.25], ["H", 0.1667, 0.1667, 0.25], ["H", 0.3333, 0.5, 0.25], ["H", 0.5, 0.8333, 0.25], ["H", 0.6667, 0.6667, 0.25], ["H", 0.6667, 0.1667, 0.25], ["H", 0.8333, 0.5, 0.25], ["H", 0.0, 0.8333, 0.25], ["H", 1.0, 0.3333, 0.25], ["Si", 0.5185, 0.6112, 0.8791], ["Si", 0.3518, 0.3353, 0.9484], ["Si", 0.4101, 0.5689, 0.7465], ["Si", 0.3068, 0.0706, 0.7549], ["O", 0.5449, 0.7729, 0.6839], ["N", 0.4905, 0.985, 0.6268], ["N", 0.4544, 0.0097, 0.9573], ["O", 0.6305, 0.3148, 0.8342], ["Si", 0.8008, 0.6245, 0.7921], ["N", 0.067, 0.7422, 0.7097], ["N", 0.6553, 0.7671, 0.8558], ["Al", 0.5014, 0.3518, 0.848], ["Si", 0.8015, 0.1328, 0.8419], ["N", 0.9073, 0.1603, 0.8688], ["O", 0.651, 0.8173, 0.9626], ["N", 0.1289, 0.4437, 0.8666], ["N", 0.132, 0.7835, 0.8124], ["N", 0.6896, 0.3079, 0.9598], ["N", 0.9232, 0.0359, 0.7685], ["Si", 0.8328, 0.9923, 0.6312], ["Al", 0.9778, 0.8033, 0.9463], ["Al", 0.2659, 0.5824, 0.6926], ["Si", 0.9702, 0.6695, 0.7395], ["Al", 0.4757, 0.0004, 0.7992], ["N", 0.8852, 0.2926, 0.8254], ["O", 0.4321, 0.3447, 0.8114], ["N", 0.0956, 0.6677, 0.7603], ["Si", 0.0478, 0.6078, 0.6871], ["Si", 0.545, 0.296, 0.6413], ["Al", 0.3311, 0.0031, 0.6369], ["N", 0.6114, 0.2026, 0.7241], ["Si", 0.6749, 0.6626, 0.6343], ["Al", 0.0177, 0.5626, 0.9256], ["N", 0.0091, 0.5431, 0.6212], ["Si", 0.5589, 0.1624, 0.7579], ["O", 0.3517, 0.5295, 0.665], ["Si", 0.0022, 0.0926, 0.8822], ["Si", 0.5967, 0.9986, 0.6526], ["Si", 0.2408, 0.6306, 0.8802], ["Si", 0.291, 0.0016, 0.9468], ["Si", 0.1751, 0.6758, 0.6317], ["Si", 0.2751, 0.839, 0.8334], ["N", 0.1742, 0.1618, 0.8739], ["Si", 0.4869, 0.3825, 0.7778], ["O", 0.9127, 0.9204, 0.8759], ["N", 0.2822, 0.9883, 0.6743], ["N", 0.8573, 0.1752, 0.9594], ["N", 0.2037, 0.6904, 0.6676], ["Si", 0.8562, 0.5225, 0.6346], ["Si", 0.9821, 0.3039, 0.6954], ["N", 0.8359, 0.6705, 0.6227], ["Al", 0.2355, 0.3424, 0.8609], ["Si", 0.0515, 0.625, 0.7958], ["O", 0.4084, 0.5865, 0.8166], ["Al", 0.7238, 0.3855, 0.6982], ["N", 0.1579, 0.0055, 0.7726], ["N", 0.512, 0.5551, 0.62], ["N", 0.397, 0.9762, 0.7616], ["N", 0.1707, 0.8361, 0.6223], ["Al", 0.165, 0.9628, 0.8098], ["N", 0.9987, 0.0084, 0.6257], ["N", 0.3756, 0.1879, 0.9606], ["Al", 0.7087, 0.6357, 0.7442], ["Al", 0.0321, 0.1836, 0.9476], ["N", 0.3557, 0.0202, 0.8257], ["O", 0.8973, 0.1571, 0.6166], ["O", 0.8203, 0.0159, 0.8232], ["N", 0.6269, 0.6601, 0.9071], ["O", 0.3488, 0.6636, 0.7633], ["O", 0.8038, 0.7238, 0.816], ["N", 0.3695, 0.4346, 0.768], ["N", 0.3049, 0.6482, 0.6192], ["O", 0.005, 0.7214, 0.9173], ["Al", 0.2865, 0.7794, 0.7484], ["O", 0.2846, 0.0676, 0.721], ["Al", 0.8363, 0.8637, 0.8374], ["O", 0.9705, 0.4763, 0.9617], ["O", 0.0283, 0.1923, 0.9118], ["N", 0.2165, 0.3587, 0.6201], ["O", 0.8096, 0.2611, 0.6923], ["N", 0.8108, 0.6832, 0.9601], ["Al", 0.7331, 0.8336, 0.8908], ["O", 0.3409, 0.2898, 0.9162], ["O", 0.3552, 0.5163, 0.7141], ["O", 0.975, 0.8373, 0.671], ["Al", 0.6396, 0.6447, 0.9445], ["N", 0.7471, 0.0095, 0.6571], ["O", 0.7611, 0.9654, 0.9132], ["N", 0.6989, 0.3791, 0.6238], ["N", 0.2267, 0.7711, 0.8654], ["N", 0.5556, 0.3029, 0.6762], ["N", 0.4893, 0.4869, 0.9599], ["Si", 0.0627, 0.3965, 0.8299], ["N", 0.5368, 0.0248, 0.6835], ["Al", 0.4365, 0.1337, 0.6947], ["O", 0.7179, 0.8282, 0.6186], ["N", 0.4134, 0.8229, 0.8168], ["Si", 0.9945, 0.9349, 0.7582], ["Al", 0.7593, 0.3326, 0.8088], ["Si", 0.8448, 0.3203, 0.9472], ["Al", 0.9894, 0.1072, 0.8046], ["Al", 0.1126, 0.9321, 0.6982], ["N", 0.3984, 0.1853, 0.6239], ["O", 0.0251, 0.9837, 0.8218], ["N", 0.648, 0.5215, 0.7748], ["N", 0.7939, 0.5633, 0.7202], ["O", 0.6354, 0.0739, 0.8471], ["N", 0.4302, 0.4513, 0.8634], ["N", 0.1909, 0.6488, 0.9123], ["N", 0.8965, 0.3771, 0.9146], ["Si", 0.8932, 0.0497, 0.7333], ["Al", 0.1796, 0.809, 0.9001], ["O", 0.9561, 0.9985, 0.9582], ["N", 0.4489, 0.2312, 0.762], ["N", 0.3749, 0.7795, 0.7158], ["Si", 0.5621, 0.8226, 0.716], ["N", 0.9816, 0.9592, 0.7226], ["Si", 0.5289, 0.1835, 0.9556], ["Al", 0.5167, 0.1357, 0.8493], ["Si", 0.6761, 0.1106, 0.7065], ["N", 0.1332, 0.5393, 0.8086], ["N", 0.6727, 0.6321, 0.6688], ["N", 0.8728, 0.5232, 0.7983], ["N", 0.7101, 0.9903, 0.7226], ["N", 0.0743, 0.4792, 0.7007], ["Al", 0.5112, 0.6004, 0.6859], ["Al", 0.3157, 0.4105, 0.8053], ["Al", 0.3386, 0.8616, 0.6856], ["O", 0.9685, 0.2117, 0.7228], ["N", 0.6402, 0.1666, 0.7875], ["Al", 0.0076, 0.8463, 0.6351], ["N", 0.2565, 0.0014, 0.9123], ["Al", 0.9791, 0.3135, 0.8912], ["N", 0.1428, 0.2965, 0.8213], ["Al", 0.7763, 0.9765, 0.9477], ["Al", 0.8399, 0.6724, 0.6855], ["Si", 0.3065, 0.1601, 0.8935], ["N", 0.1492, 0.8833, 0.9638], ["Al", 0.3156, 0.6517, 0.7996], ["N", 0.8817, 0.5362, 0.6707], ["Al", 0.4927, 0.7426, 0.8405], ["Si", 0.3429, 0.5207, 0.6306], ["N", 0.581, 0.693, 0.7347], ["N", 0.1963, 0.3064, 0.9619], ["Al", 0.0666, 0.2198, 0.6362], ["N", 0.8921, 0.7464, 0.7616], ["N", 0.4484, 0.2065, 0.8738], ["O", 0.0367, 0.2516, 0.6698], ["N", 0.4068, 0.675, 0.8743]]}, "structure_after_r2scan": {"lattice_angstrom": [[9.567, 5.524, 0.0], [-9.567, 5.524, 0.0], [0.0, 0.0, 48.191]], "sites_fractional": [["Ga", 0.0052, 0.5065, 0.582], ["Ga", 0.1704, 0.8377, 0.5815], ["Ga", 0.0054, 0.0077, 0.5832], ["Ga", 0.1779, 0.3418, 0.5818], ["Ga", 0.3334, 0.669, 0.5809], ["Ga", 0.3465, 0.1766, 0.5851], ["Ga", 0.5029, 0.507, 0.5816], ["Ga", 0.6698, 0.8308, 0.5788], ["Ga", 0.5037, 0.9995, 0.5865], ["Ga", 0.6718, 0.3402, 0.5836], ["Ga", 0.8366, 0.668, 0.5814], ["Ga", 0.8429, 0.1733, 0.5802], ["N", 0.169, 0.6726, 0.5674], ["N", 0.341, 0.0052, 0.5702], ["N", 0.1743, 0.1693, 0.5699], ["N", 0.3391, 0.5063, 0.5669], ["N", 0.5048, 0.837, 0.5696], ["N", 0.5064, 0.3408, 0.5693], ["N", 0.6723, 0.6677, 0.5673], ["N", 0.8367, 0.0015, 0.5681], ["N", 0.6699, 0.1691, 0.5712], ["N", 0.8366, 0.5023, 0.5683], ["N", 0.0024, 0.8389, 0.5695], ["N", 0.0077, 0.3407, 0.5686], ["Ga", 0.1666, 0.6673, 0.5278], ["Ga", 0.335, 0.0013, 0.5294], ["Ga", 0.1684, 0.1669, 0.5291], ["Ga", 0.334, 0.5006, 0.5276], ["Ga", 0.4999, 0.8344, 0.5286], ["Ga", 0.5005, 0.334, 0.5289], ["Ga", 0.667, 0.6657, 0.5275], ["Ga", 0.8345, 0.0002, 0.5278], ["Ga", 0.6659, 0.1666, 0.5294], ["Ga", 0.8335, 0.4998, 0.5283], ["Ga", 0.0004, 0.8343, 0.5286], ["Ga", 0.0019, 0.3353, 0.5283], ["N", 0.0, 0.5, 0.515], ["N", 0.1667, 0.8333, 0.515], ["N", 0.0, 0.0, 0.515], ["N", 0.1667, 0.3333, 0.515], ["N", 0.3333, 0.6667, 0.515], ["N", 0.3333, 0.1667, 0.515], ["N", 0.5, 0.5, 0.515], ["N", 0.6667, 0.8333, 0.515], ["N", 0.5, 0.0, 0.515], ["N", 0.6667, 0.3333, 0.515], ["N", 0.8333, 0.6667, 0.515], ["N", 0.8333, 0.1667, 0.515], ["Ga", 0.0, 0.5, 0.4744], ["Ga", 0.1667, 0.8333, 0.4744], ["Ga", 0.0, 0.0, 0.4744], ["Ga", 0.1667, 0.3333, 0.4744], ["Ga", 0.3333, 0.6667, 0.4744], ["Ga", 0.3333, 0.1667, 0.4744], ["Ga", 0.5, 0.5, 0.4744], ["Ga", 0.6667, 0.8333, 0.4744], ["Ga", 0.5, 0.0, 0.4744], ["Ga", 0.6667, 0.3333, 0.4744], ["Ga", 0.8333, 0.6667, 0.4744], ["Ga", 0.8333, 0.1667, 0.4744], ["N", 0.1667, 0.6667, 0.4611], ["N", 0.3333, 1.0, 0.4611], ["N", 0.1667, 0.1667, 0.4611], ["N", 0.3333, 0.5, 0.4611], ["N", 0.5, 0.8333, 0.4611], ["N", 0.5, 0.3333, 0.4611], ["N", 0.6667, 0.6667, 0.4611], ["N", 0.8333, 1.0, 0.4611], ["N", 0.6667, 0.1667, 0.4611], ["N", 0.8333, 0.5, 0.4611], ["N", 0.0, 0.8333, 0.4611], ["N", 1.0, 0.3333, 0.4611], ["Ga", 0.1667, 0.6667, 0.4205], ["Ga", 0.3333, 1.0, 0.4205], ["Ga", 0.1667, 0.1667, 0.4205], ["Ga", 0.3333, 0.5, 0.4205], ["Ga", 0.5, 0.8333, 0.4205], ["Ga", 0.5, 0.3333, 0.4205], ["Ga", 0.6667, 0.6667, 0.4205], ["Ga", 0.8333, 1.0, 0.4205], ["Ga", 0.6667, 0.1667, 0.4205], ["Ga", 0.8333, 0.5, 0.4205], ["Ga", 0.0, 0.8333, 0.4205], ["Ga", 1.0, 0.3333, 0.4205], ["N", 0.0, 0.5, 0.4073], ["N", 0.1667, 0.8333, 0.4073], ["N", 0.0, 0.0, 0.4073], ["N", 0.1667, 0.3333, 0.4073], ["N", 0.3333, 0.6667, 0.4073], ["N", 0.3333, 0.1667, 0.4073], ["N", 0.5, 0.5, 0.4073], ["N", 0.6667, 0.8333, 0.4073], ["N", 0.5, 0.0, 0.4073], ["N", 0.6667, 0.3333, 0.4073], ["N", 0.8333, 0.6667, 0.4073], ["N", 0.8333, 0.1667, 0.4073], ["Ga", 0.0, 0.5, 0.3666], ["Ga", 0.1667, 0.8333, 0.3666], ["Ga", 0.0, 0.0, 0.3666], ["Ga", 0.1667, 0.3333, 0.3666], ["Ga", 0.3333, 0.6667, 0.3666], ["Ga", 0.3333, 0.1667, 0.3666], ["Ga", 0.5, 0.5, 0.3666], ["Ga", 0.6667, 0.8333, 0.3666], ["Ga", 0.5, 0.0, 0.3666], ["Ga", 0.6667, 0.3333, 0.3666], ["Ga", 0.8333, 0.6667, 0.3666], ["Ga", 0.8333, 0.1667, 0.3666], ["N", 0.1667, 0.6667, 0.3534], ["N", 0.3333, 1.0, 0.3534], ["N", 0.1667, 0.1667, 0.3534], ["N", 0.3333, 0.5, 0.3534], ["N", 0.5, 0.8333, 0.3534], ["N", 0.5, 0.3333, 0.3534], ["N", 0.6667, 0.6667, 0.3534], ["N", 0.8333, 1.0, 0.3534], ["N", 0.6667, 0.1667, 0.3534], ["N", 0.8333, 0.5, 0.3534], ["N", 0.0, 0.8333, 0.3534], ["N", 1.0, 0.3333, 0.3534], ["H", 0.3333, 1.0, 0.3322], ["H", 0.1667, 0.1667, 0.3322], ["H", 0.3333, 0.5, 0.3322], ["H", 0.5, 0.8333, 0.3322], ["H", 0.6667, 0.6667, 0.3322], ["H", 0.6667, 0.1667, 0.3322], ["H", 0.8333, 0.5, 0.3322], ["H", 0.0, 0.8333, 0.3322], ["H", 1.0, 0.3333, 0.3322], ["Ga", 0.9952, 0.4969, 0.9999], ["Ga", 0.1588, 0.8368, 0.0005], ["Ga", 0.9928, 0.9937, 0.9988], ["Ga", 0.1694, 0.3307, 0.999], ["Ga", 0.3295, 0.6628, 0.0059], ["Ga", 0.3323, 0.1642, 0.0016], ["Ga", 0.4975, 0.4955, 0.9983], ["Ga", 0.6603, 0.8241, 0.0009], ["Ga", 0.4902, 0.995, 0.998], ["Ga", 0.6702, 0.3345, 0.0003], ["Ga", 0.8228, 0.6648, 0.9977], ["Ga", 0.8326, 0.1648, 0.9997], ["N", 0.1623, 0.6662, 0.012], ["N", 0.3302, 0.9969, 0.0144], ["N", 0.1621, 0.159, 0.0134], ["N", 0.3312, 0.4976, 0.0138], ["N", 0.4951, 0.8328, 0.0127], ["N", 0.5012, 0.3313, 0.0137], ["N", 0.6575, 0.6596, 0.0143], ["N", 0.8279, 0.9961, 0.0131], ["N", 0.6625, 0.1604, 0.0127], ["N", 0.8321, 0.5011, 0.0132], ["N", 0.9897, 0.8293, 0.014], ["N", 0.0014, 0.3328, 0.0129], ["Ga", 0.1644, 0.6667, 0.0541], ["Ga", 0.3335, 0.0001, 0.0542], ["Ga", 0.1655, 0.1647, 0.0537], ["Ga", 0.3336, 0.4979, 0.0544], ["Ga", 0.5012, 0.8355, 0.0542], ["Ga", 0.5008, 0.3336, 0.0538], ["Ga", 0.6659, 0.6652, 0.0538], ["Ga", 0.8335, 0.9999, 0.0536], ["Ga", 0.666, 0.1656, 0.0533], ["Ga", 0.8326, 0.5008, 0.0536], ["Ga", 0.9975, 0.833, 0.0537], ["Ga", 0.0005, 0.3331, 0.0534], ["N", 0.0, 0.5, 0.0672], ["N", 0.1667, 0.8333, 0.0672], ["N", 0.0, 0.0, 0.0672], ["N", 0.1667, 0.3333, 0.0672], ["N", 0.3333, 0.6667, 0.0672], ["N", 0.3333, 0.1667, 0.0672], ["N", 0.5, 0.5, 0.0672], ["N", 0.6667, 0.8333, 0.0672], ["N", 0.5, 0.0, 0.0672], ["N", 0.6667, 0.3333, 0.0672], ["N", 0.8333, 0.6667, 0.0672], ["N", 0.8333, 0.1667, 0.0672], ["Ga", 0.0, 0.5, 0.1078], ["Ga", 0.1667, 0.8333, 0.1078], ["Ga", 0.0, 0.0, 0.1078], ["Ga", 0.1667, 0.3333, 0.1078], ["Ga", 0.3333, 0.6667, 0.1078], ["Ga", 0.3333, 0.1667, 0.1078], ["Ga", 0.5, 0.5, 0.1078], ["Ga", 0.6667, 0.8333, 0.1078], ["Ga", 0.5, 0.0, 0.1078], ["Ga", 0.6667, 0.3333, 0.1078], ["Ga", 0.8333, 0.6667, 0.1078], ["Ga", 0.8333, 0.1667, 0.1078], ["N", 0.1667, 0.6667, 0.1211], ["N", 0.3333, 1.0, 0.1211], ["N", 0.1667, 0.1667, 0.1211], ["N", 0.3333, 0.5, 0.1211], ["N", 0.5, 0.8333, 0.1211], ["N", 0.5, 0.3333, 0.1211], ["N", 0.6667, 0.6667, 0.1211], ["N", 0.8333, 1.0, 0.1211], ["N", 0.6667, 0.1667, 0.1211], ["N", 0.8333, 0.5, 0.1211], ["N", 0.0, 0.8333, 0.1211], ["N", 1.0, 0.3333, 0.1211], ["Ga", 0.1667, 0.6667, 0.1617], ["Ga", 0.3333, 1.0, 0.1617], ["Ga", 0.1667, 0.1667, 0.1617], ["Ga", 0.3333, 0.5, 0.1617], ["Ga", 0.5, 0.8333, 0.1617], ["Ga", 0.5, 0.3333, 0.1617], ["Ga", 0.6667, 0.6667, 0.1617], ["Ga", 0.8333, 1.0, 0.1617], ["Ga", 0.6667, 0.1667, 0.1617], ["Ga", 0.8333, 0.5, 0.1617], ["Ga", 0.0, 0.8333, 0.1617], ["Ga", 1.0, 0.3333, 0.1617], ["N", 0.0, 0.5, 0.175], ["N", 0.1667, 0.8333, 0.175], ["N", 0.0, 0.0, 0.175], ["N", 0.1667, 0.3333, 0.175], ["N", 0.3333, 0.6667, 0.175], ["N", 0.3333, 0.1667, 0.175], ["N", 0.5, 0.5, 0.175], ["N", 0.6667, 0.8333, 0.175], ["N", 0.5, 0.0, 0.175], ["N", 0.6667, 0.3333, 0.175], ["N", 0.8333, 0.6667, 0.175], ["N", 0.8333, 0.1667, 0.175], ["Ga", 0.0, 0.5, 0.2156], ["Ga", 0.1667, 0.8333, 0.2156], ["Ga", 0.0, 0.0, 0.2156], ["Ga", 0.1667, 0.3333, 0.2156], ["Ga", 0.3333, 0.6667, 0.2156], ["Ga", 0.3333, 0.1667, 0.2156], ["Ga", 0.5, 0.5, 0.2156], ["Ga", 0.6667, 0.8333, 0.2156], ["Ga", 0.5, 0.0, 0.2156], ["Ga", 0.6667, 0.3333, 0.2156], ["Ga", 0.8333, 0.6667, 0.2156], ["Ga", 0.8333, 0.1667, 0.2156], ["N", 0.1667, 0.6667, 0.2289], ["N", 0.3333, 1.0, 0.2289], ["N", 0.1667, 0.1667, 0.2289], ["N", 0.3333, 0.5, 0.2289], ["N", 0.5, 0.8333, 0.2289], ["N", 0.5, 0.3333, 0.2289], ["N", 0.6667, 0.6667, 0.2289], ["N", 0.8333, 1.0, 0.2289], ["N", 0.6667, 0.1667, 0.2289], ["N", 0.8333, 0.5, 0.2289], ["N", 0.0, 0.8333, 0.2289], ["N", 1.0, 0.3333, 0.2289], ["H", 0.3333, 1.0, 0.25], ["H", 0.1667, 0.1667, 0.25], ["H", 0.3333, 0.5, 0.25], ["H", 0.5, 0.8333, 0.25], ["H", 0.6667, 0.6667, 0.25], ["H", 0.6667, 0.1667, 0.25], ["H", 0.8333, 0.5, 0.25], ["H", 0.0, 0.8333, 0.25], ["H", 1.0, 0.3333, 0.25], ["Si", 0.5133, 0.6045, 0.878], ["Si", 0.3478, 0.3312, 0.9479], ["Si", 0.3964, 0.5586, 0.7461], ["Si", 0.2948, 0.0619, 0.7545], ["O", 0.5347, 0.7678, 0.6831], ["N", 0.4837, 0.9801, 0.6265], ["N", 0.4504, 0.0069, 0.9577], ["O", 0.6209, 0.3066, 0.8335], ["Si", 0.7896, 0.6151, 0.7917], ["N", 0.0506, 0.7326, 0.709], ["N", 0.6481, 0.7599, 0.8554], ["Al", 0.4924, 0.343, 0.8473], ["Si", 0.7934, 0.126, 0.8416], ["N", 0.8985, 0.1524, 0.8687], ["O", 0.6485, 0.8154, 0.9628], ["N", 0.1217, 0.4372, 0.8661], ["N", 0.123, 0.774, 0.8117], ["N", 0.6846, 0.3044, 0.9596], ["N", 0.9139, 0.0294, 0.7682], ["Si", 0.826, 0.9887, 0.6313], ["Al", 0.9748, 0.7919, 0.9454], ["Al", 0.254, 0.5734, 0.6923], ["Si", 0.9578, 0.66, 0.7394], ["Al", 0.4648, 0.9917, 0.7986], ["N", 0.8764, 0.2855, 0.8251], ["O", 0.4216, 0.3358, 0.8108], ["N", 0.0845, 0.6582, 0.7595], ["Si", 0.0357, 0.5987, 0.6869], ["Si", 0.5369, 0.2901, 0.6413], ["Al", 0.3243, 0.998, 0.6369], ["N", 0.6001, 0.1947, 0.7236], ["Si", 0.6678, 0.6585, 0.6348], ["Al", 0.0138, 0.5554, 0.9245], ["N", 0.0009, 0.5397, 0.6209], ["Si", 0.5465, 0.1533, 0.7576], ["O", 0.3447, 0.5247, 0.6652], ["Si", 0.9947, 0.0858, 0.8818], ["Si", 0.5874, 0.9899, 0.6526], ["Si", 0.2355, 0.6233, 0.8796], ["Si", 0.2859, 0.9952, 0.9465], ["Si", 0.1667, 0.6708, 0.6318], ["Si", 0.2655, 0.8302, 0.833], ["N", 0.1666, 0.1543, 0.8738], ["Si", 0.475, 0.3741, 0.7773], ["O", 0.9056, 0.914, 0.8756], ["N", 0.2725, 0.9808, 0.674], ["N", 0.8533, 0.1727, 0.9592], ["N", 0.1924, 0.6827, 0.6675], ["Si", 0.8477, 0.5175, 0.6346], ["Si", 0.9704, 0.2951, 0.6953], ["N", 0.8283, 0.6659, 0.6227], ["Al", 0.2279, 0.3352, 0.8603], ["Si", 0.041, 0.6155, 0.7951], ["O", 0.3997, 0.5794, 0.8162], ["Al", 0.712, 0.3764, 0.6983], ["N", 0.1458, 0.9943, 0.772], ["N", 0.5054, 0.5529, 0.62], ["N", 0.3865, 0.9689, 0.7609], ["N", 0.1636, 0.8315, 0.6221], ["Al", 0.1543, 0.9524, 0.8092], ["N", 0.9925, 0.0052, 0.6256], ["N", 0.3702, 0.184, 0.9606], ["Al", 0.6971, 0.6259, 0.7436], ["Al", 0.0289, 0.1833, 0.947], ["N", 0.3446, 0.0112, 0.8251], ["O", 0.8904, 0.1528, 0.6166], ["O", 0.8123, 0.0092, 0.823], ["N", 0.621, 0.6529, 0.9064], ["O", 0.3408, 0.6574, 0.7629], ["O", 0.7953, 0.714, 0.8158], ["N", 0.3572, 0.4257, 0.7677], ["N", 0.2965, 0.6428, 0.6192], ["O", 0.0001, 0.7126, 0.9163], ["Al", 0.2754, 0.7712, 0.7482], ["O", 0.2726, 0.0586, 0.7205], ["Al", 0.8283, 0.8559, 0.8368], ["O", 0.9657, 0.4726, 0.9614], ["O", 0.0218, 0.1877, 0.9114], ["N", 0.2099, 0.355, 0.6202], ["O", 0.7987, 0.2523, 0.692], ["N", 0.8075, 0.682, 0.9599], ["Al", 0.7266, 0.8269, 0.8903], ["O", 0.3349, 0.2822, 0.9161], ["O", 0.3379, 0.5049, 0.7142], ["O", 0.9655, 0.8312, 0.6705], ["Al", 0.636, 0.6393, 0.9435], ["N", 0.7386, 0.0034, 0.6571], ["O", 0.7568, 0.9574, 0.9133], ["N", 0.6906, 0.3747, 0.6235], ["N", 0.2192, 0.7624, 0.8651], ["N", 0.5457, 0.2948, 0.676], ["N", 0.4874, 0.482, 0.9596], ["Si", 0.0539, 0.3887, 0.8293], ["N", 0.5258, 0.0155, 0.6833], ["Al", 0.4261, 0.1263, 0.6949], ["O", 0.7127, 0.8251, 0.6184], ["N", 0.4042, 0.8153, 0.8165], ["Si", 0.9827, 0.9263, 0.7578], ["Al", 0.7489, 0.3234, 0.8082], ["Si", 0.8396, 0.3165, 0.9467], ["Al", 0.9809, 0.0995, 0.8044], ["Al", 0.1011, 0.9242, 0.6982], ["N", 0.3912, 0.1799, 0.6237], ["O", 0.0151, 0.9744, 0.8212], ["N", 0.6357, 0.5145, 0.7745], ["N", 0.7823, 0.5518, 0.7202], ["O", 0.6272, 0.0669, 0.8469], ["N", 0.4227, 0.4429, 0.863], ["N", 0.1889, 0.6424, 0.9123], ["N", 0.8916, 0.3711, 0.9142], ["Si", 0.8822, 0.0412, 0.7332], ["Al", 0.1764, 0.8014, 0.8996], ["O", 0.955, 0.0012, 0.9589], ["N", 0.437, 0.2231, 0.7613], ["N", 0.3622, 0.7704, 0.7153], ["Si", 0.5494, 0.8154, 0.7154], ["N", 0.9689, 0.9502, 0.7221], ["Si", 0.5235, 0.1804, 0.9545], ["Al", 0.5071, 0.1271, 0.8486], ["Si", 0.6649, 0.1023, 0.7063], ["N", 0.1237, 0.53, 0.8077], ["N", 0.6648, 0.6272, 0.6691], ["N", 0.8622, 0.5138, 0.7972], ["N", 0.6983, 0.9818, 0.7223], ["N", 0.0617, 0.4702, 0.7001], ["Al", 0.5045, 0.5967, 0.687], ["Al", 0.3063, 0.4032, 0.8052], ["Al", 0.3276, 0.8541, 0.6855], ["O", 0.9576, 0.2034, 0.7226], ["N", 0.6289, 0.1581, 0.7869], ["Al", 0.0009, 0.8421, 0.6352], ["N", 0.2505, 0.9941, 0.9122], ["Al", 0.9729, 0.3071, 0.8905], ["N", 0.133, 0.2876, 0.8211], ["Al", 0.7749, 0.9729, 0.9476], ["Al", 0.8327, 0.667, 0.6859], ["Si", 0.2999, 0.1534, 0.8929], ["N", 0.1445, 0.8754, 0.9635], ["Al", 0.3069, 0.6444, 0.7991], ["N", 0.8712, 0.529, 0.6704], ["Al", 0.4854, 0.736, 0.8398], ["Si", 0.3365, 0.5168, 0.631], ["N", 0.5672, 0.6792, 0.7325], ["N", 0.1935, 0.3072, 0.9614], ["Al", 0.0604, 0.2152, 0.6364], ["N", 0.8798, 0.7373, 0.7611], ["N", 0.4415, 0.1983, 0.8735], ["O", 0.0269, 0.2434, 0.6698], ["N", 0.4012, 0.6686, 0.8737]]}, "definitions": "The barrier for holes is the channel's valence edge less the insulator's, and that for electrons is the insulator's conduction edge less the channel's. By our own rule, the glass's valence edge passes over one filled level for every 20 anions, which in oxides usually puts it 0.2 to 0.7 eV under the highest, and with nitrogen can put it further. Its conduction edge passes over up to as many empty levels that are spread over fewer than ten atoms.", "run_times": ["r²SCAN and HSE06 on the channel's crystal (4 atoms): 11 s on 16 vCPUs (Intel Xeon).", "melt, quench and vibrations of the glass with PET-MAD, 6 runs (133 atoms): 2,702 to 4,675 s each on 4 vCPUs (AMD EPYC).", "r²SCAN relaxation of the glass in the DFT code, 6 runs (133 atoms): 99 to 335 s each on 16 vCPUs (AMD EPYC, Intel Xeon).", "levels of the glass in the DFT code, once with HSE06 and twice with dielectric-dependent PBE0, 6 runs (133 atoms): 157 to 650 s each on 16 vCPUs (AMD EPYC, Intel Xeon).", "melt and quench of the insulator on the channel with PET-MAD, 10 runs (317 atoms): 841 to 2,036 s each on 16 vCPUs (AMD EPYC).", "r²SCAN relaxation of the stack in the DFT code, 10 runs (407 atoms): 365 to 685 s each on 16 vCPUs (AMD EPYC, Intel Xeon)."]}